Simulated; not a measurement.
{"material": "amorphous SiO₂/largely crystalline HfO₂ with an oxide layer of 75% Mo and 25% La", "family": "dipole layers between amorphous silica and largely crystalline hafnia", "design": {"dopant": "Mo", "codopant": "La", "share": 25}, "added_cations_1e14_per_cm2": {"La": 1.81, "Mo": 5.44}, "method": "Learned potentials made this structure. NEP89 quenched the two films, and PET-MAD relaxed them, and then, with every mass set to 25 u, melted the middle of the stack at 5000 K, held it at 3200 K for 4.5 ps, cooled it to 1400 K in 9 ps and then to 100 K, and relaxed it. r²SCAN at 500 eV (PAW, Γ point, dipole correction) then relaxed it for up to 12 steps, towards 0.12 eV/Å. Atoms tagged 0 stayed where the potentials put them, and those tagged 2 moved as one body. The undoped stacks' and crystalline oxides' values were calculated beforehand in the DFT code, with the same PAW files. A threshold shift is the vacuum step of a blank, which is the same stack with a layer of HfO₂, less this stack's.", "check_against_measurements": "This method missed its check: for six elements, differences between mean shifts were 0.32 V off, where 0.25 was allowed and predicting no change gives 0.44. That supports a large change's direction, and not its size. The other quantities are unchecked. No measured shift was compared for Mo.", "limits": "There is no silicon channel, gate metal or fixed charge, and the layer was put at the interface by hand. The potentials have no explicit long-range electrostatics. PET-MAD's energies favour large dipoles more than r²SCAN's do, so it probably exaggerates differences between layers. The slab's free faces can set its gap. The melt's height is fixed by an assumed volume for each oxide, which the added thickness mostly repeats.", "note": "This is one small glass. Its step scatters from glass to glass by 0.6 to 1.2 V, depending on the layer, so only the mean of many is a prediction. A state's shares are as the DFT code divides it among the atoms, and another division would give other shares.", "zero_of_the_shifts": "The blank only adds HfO₂ to HfO₂, which should shift nothing, yet its vacuum step lies 0.26 ± 0.05 V from that of the stack with no layer, for an unknown cause. So the zero of these shifts is unsure by about that much, and those from the blank were mostly more negative than the measured ones.", "threshold_shift_of_all_cells_V": {"mean": -0.326, "standard_error": 0.084, "cells": 125, "mean_from_the_stack_with_no_layer": -0.053}, "r2SCAN": {"vacuum_step_hafnia_less_silica_eV": -0.671, "slab_gap_eV": 2.357, "highest_filled_state_shares": {"O": 0.94, "Si": 0.0, "Hf": 0.05, "Mo": 0.0, "La": 0.01}, "lowest_empty_state_shares": {"O": 0.36, "Si": 0.0, "Hf": 0.04, "Mo": 0.58, "La": 0.02}, "threshold_shift_V": -0.829, "largest_force_left_eV_per_angstrom": 0.101, "dopants": {"La": {"effective_coordination_number": 5.12, "oxygen_bond_angstrom": 2.419, "share_of_its_oxygens_on_Si": 0.25, "share_of_its_oxygens_on_Hf": 0.42}, "Mo": {"effective_coordination_number": 4.28, "oxygen_bond_angstrom": 1.817, "share_of_its_oxygens_on_Si": 0.11, "share_of_its_oxygens_on_Hf": 0.57}}, "Si_O_Si_bridges": 46, "oxygens_on_one_Si": 4, "O_O_bonds": 0}, "structure_from_the_learned_potentials": {"cell_angstrom": [10.5, 10.5, 31.0], "elements": "O Si O O O O Si O O O Si O O O Si O O Si O Si O Si O O O Si O Si Si O Si Si O O O O Si O O O O O Si O O O O O Si Si Si Si O O O O O O O O Si O O Si Si Si O O Si O Si O O Hf O Hf Hf Hf Hf O Hf O Hf Hf O O Hf O Hf O Hf O Hf O O Hf O O O Hf O Hf O O O O O O O O O O Hf O O O O O O O O O O O Hf Hf Hf O Hf O O Hf O O O O Hf O Hf O Hf O O O O O O Mo O O O O Mo O O La O O O O O O Mo O Mo O O O O La Mo Mo O", "tags": "01010000100110100100010101110100001000111101111011010101101111101001001111221122122112121211222211111221222112212122211112221221111212111222212111111111111111111111111111111", "positions_angstrom": [[2.121, 7.28, 5.441], [6.318, 8.414, 10.165], [10.264, 1.556, 8.176], [6.556, 4.939, 13.295], [2.691, 8.242, 7.93], [8.355, 8.876, 6.996], [4.831, 10.38, 6.325], [0.05, 10.174, 6.215], [8.692, 2.074, 11.227], [6.27, 8.581, 8.564], [0.687, 0.964, 6.952], [2.382, 9.317, 11.436], [1.466, 2.652, 10.164], [10.127, 7.461, 5.812], [1.186, 8.218, 11.491], [0.096, 8.623, 8.228], [5.405, 4.219, 6.591], [5.189, 5.699, 10.397], [1.073, 3.748, 7.781], [0.381, 2.865, 8.935], [3.674, 9.359, 5.746], [9.254, 3.59, 11.144], [3.021, 3.514, 5.918], [8.809, 1.934, 13.859], [0.8, 4.905, 5.457], [5.811, 3.645, 12.581], [0.934, 1.15, 15.603], [3.583, 1.764, 13.427], [0.868, 6.426, 6.025], [5.462, 4.261, 11.1], [1.425, 3.586, 6.206], [3.498, 0.993, 8.547], [4.831, 1.484, 5.851], [4.603, 10.494, 7.917], [7.822, 8.826, 10.579], [6.742, 6.724, 6.834], [9.913, 8.779, 6.766], [4.023, 2.496, 8.149], [3.448, 0.745, 10.114], [2.407, 4.525, 11.991], [0.492, 9.398, 17.077], [8.451, 4.902, 11.624], [6.857, 8.356, 7.078], [3.78, 6.322, 10.939], [1.601, 7.015, 12.505], [9.715, 3.77, 9.612], [6.243, 6.88, 10.715], [1.055, 6.288, 7.644], [2.879, 6.036, 12.256], [7.978, 5.728, 12.968], [1.317, 7.613, 8.533], [8.568, 8.804, 12.019], [0.813, 2.128, 5.803], [10.202, 8.784, 11.825], [2.126, 0.716, 7.695], [4.157, 0.511, 12.569], [4.436, 3.155, 13.299], [6.137, 9.443, 6.082], [6.596, 2.221, 12.536], [1.25, 7.384, 10.099], [3.781, 10.142, 11.256], [0.064, 3.579, 12.161], [2.736, 9.095, 14.163], [5.452, 5.758, 7.204], [8.019, 1.405, 12.582], [3.242, 7.932, 6.413], [4.287, 6.706, 6.597], [5.072, 9.241, 10.841], [4.372, 2.923, 6.606], [5.309, 5.519, 8.811], [1.584, 3.19, 11.693], [8.117, 7.371, 12.772], [3.976, 7.447, 20.749], [4.536, 5.712, 19.99], [2.602, 3.391, 23.538], [4.353, 4.806, 24.024], [0.578, 5.622, 20.177], [9.384, 2.987, 21.445], [4.352, 10.053, 24.037], [6.107, 5.918, 23.743], [6.185, 8.656, 21.282], [9.601, 3.388, 23.542], [0.852, 4.803, 24.024], [2.574, 8.602, 21.461], [8.94, 5.319, 14.237], [2.602, 0.666, 23.741], [9.624, 8.565, 21.368], [4.351, 8.679, 25.509], [0.944, 0.68, 20.047], [7.849, 3.43, 25.496], [6.202, 3.152, 21.436], [9.619, 1.697, 19.744], [9.603, 2.137, 25.126], [2.602, 8.639, 23.554], [4.349, 3.434, 25.495], [0.854, 10.051, 24.037], [9.183, 1.632, 16.714], [5.845, 6.669, 18.712], [10.287, 9.421, 19.648], [9.968, 2.856, 18.173], [7.736, 1.946, 21.611], [7.854, 4.803, 24.027], [0.852, 6.237, 25.555], [7.894, 9.527, 21.926], [4.353, 0.994, 25.554], [6.1, 3.393, 23.54], [6.1, 8.641, 23.554], [0.761, 4.517, 21.888], [2.853, 1.914, 19.964], [0.853, 0.993, 25.556], [0.855, 3.432, 25.494], [6.181, 4.392, 19.824], [2.603, 7.384, 25.133], [4.413, 4.49, 21.83], [7.858, 6.237, 25.557], [9.602, 0.66, 23.746], [6.105, 0.666, 23.743], [1.113, 7.328, 21.207], [3.548, 0.112, 17.436], [7.854, 8.244, 19.624], [0.785, 9.856, 21.9], [9.604, 5.916, 23.739], [9.601, 8.637, 23.552], [4.353, 6.238, 25.553], [7.612, 5.927, 19.918], [7.851, 10.051, 24.039], [6.103, 2.141, 25.124], [1.576, 4.808, 15.76], [2.566, 3.352, 21.458], [9.366, 6.64, 20.774], [8.024, 10.268, 12.567], [2.604, 2.142, 25.123], [4.44, 9.831, 21.923], [2.601, 5.918, 23.739], [3.204, 2.845, 17.186], [9.393, 4.256, 19.745], [9.598, 8.198, 18.17], [7.853, 0.992, 25.559], [9.604, 7.384, 25.133], [0.853, 8.679, 25.509], [6.104, 7.386, 25.135], [6.342, 6.713, 21.247], [7.848, 8.678, 25.51], [0.969, 4.317, 18.283], [2.291, 7.268, 16.188], [5.437, 9.772, 19.701], [3.732, 6.326, 13.63], [9.894, 10.461, 16.158], [2.582, 4.934, 20.191], [0.864, 2.068, 21.517], [8.43, 9.475, 17.116], [9.806, 7.229, 16.079], [2.597, 1.348, 16.701], [9.197, 4.205, 16.643], [5.528, 1.776, 19.676], [10.35, 3.161, 14.711], [3.433, 1.372, 14.961], [3.5, 5.542, 17.891], [4.409, 1.865, 21.894], [4.896, 8.267, 15.633], [0.831, 6.834, 18.39], [9.603, 9.806, 14.637], [3.417, 7.737, 14.882], [2.09, 2.105, 12.777], [4.313, 0.767, 20.412], [7.842, 4.508, 21.856], [8.553, 6.338, 18.048], [1.072, 1.519, 18.117], [7.04, 6.486, 15.87], [6.146, 8.616, 17.734], [1.874, 5.624, 17.284], [8.639, 5.935, 16.143], [2.715, 10.017, 20.023]]}, "structure_after_r2SCAN": {"cell_angstrom": [10.5, 10.5, 31.0], "elements": "O Si O O O O Si O O O Si O O O Si O O Si O Si O Si O O O Si O Si Si O Si Si O O O O Si O O O O O Si O O O O O Si Si Si Si O O O O O O O O Si O O Si Si Si O O Si O Si O O Hf O Hf Hf Hf Hf O Hf O Hf Hf O O Hf O Hf O Hf O Hf O O Hf O O O Hf O Hf O O O O O O O O O O Hf O O O O O O O O O O O Hf Hf Hf O Hf O O Hf O O O O Hf O Hf O Hf O O O O O O Mo O O O O Mo O O La O O O O O O Mo O Mo O O O O La Mo Mo O", "tags": "01010000100110100100010101110100001000111101111011010101101111101001001111221122122112121211222211111221222112212122211112221221111212111222212111111111111111111111111111111", "positions_angstrom": [[2.121, 7.28, 5.441], [6.365, 8.406, 10.17], [10.264, 1.556, 8.176], [6.655, 4.913, 13.369], [2.691, 8.242, 7.93], [8.355, 8.876, 6.996], [4.831, 10.38, 6.325], [0.05, 10.174, 6.215], [8.781, 2.018, 11.288], [6.27, 8.581, 8.564], [0.687, 0.964, 6.952], [2.435, 9.285, 11.496], [1.488, 2.621, 10.144], [10.127, 7.461, 5.812], [1.243, 8.18, 11.518], [0.096, 8.623, 8.228], [5.405, 4.219, 6.591], [5.26, 5.689, 10.404], [1.073, 3.748, 7.781], [0.381, 2.865, 8.935], [3.674, 9.359, 5.746], [9.321, 3.542, 11.2], [3.021, 3.514, 5.918], [8.912, 1.88, 13.923], [0.8, 4.905, 5.457], [5.911, 3.641, 12.619], [1.134, 1.016, 15.698], [3.682, 1.743, 13.422], [0.868, 6.426, 6.025], [5.579, 4.273, 11.133], [1.425, 3.586, 6.206], [3.498, 0.993, 8.547], [4.831, 1.484, 5.851], [4.603, 10.494, 7.917], [7.86, 8.816, 10.628], [6.742, 6.724, 6.834], [9.913, 8.779, 6.766], [4.023, 2.496, 8.149], [3.445, 0.704, 10.108], [2.487, 4.488, 11.921], [0.81, 9.168, 17.127], [8.534, 4.854, 11.694], [6.857, 8.356, 7.078], [3.853, 6.317, 10.938], [1.676, 6.959, 12.501], [9.728, 3.748, 9.651], [6.318, 6.867, 10.694], [1.055, 6.288, 7.644], [2.957, 5.989, 12.245], [8.098, 5.668, 13.06], [1.317, 7.613, 8.533], [8.624, 8.759, 12.067], [0.813, 2.128, 5.803], [10.257, 8.738, 11.858], [2.126, 0.716, 7.695], [4.24, 0.504, 12.539], [4.516, 3.141, 13.286], [6.137, 9.443, 6.082], [6.7, 2.217, 12.596], [1.284, 7.391, 10.099], [3.82, 10.116, 11.256], [0.151, 3.528, 12.184], [2.98, 8.944, 14.302], [5.452, 5.758, 7.204], [8.106, 1.366, 12.652], [3.242, 7.932, 6.413], [4.287, 6.706, 6.597], [5.11, 9.218, 10.838], [4.372, 2.923, 6.606], [5.309, 5.519, 8.811], [1.655, 3.153, 11.674], [8.202, 7.314, 12.825], [4.457, 7.114, 20.946], [4.959, 5.379, 20.131], [3.042, 3.028, 23.653], [4.792, 4.442, 24.139], [1.018, 5.305, 20.297], [9.81, 2.669, 21.564], [4.791, 9.689, 24.152], [6.546, 5.554, 23.859], [6.633, 8.304, 21.362], [10.04, 3.024, 23.657], [1.291, 4.439, 24.139], [3.022, 8.281, 21.571], [9.09, 5.216, 14.29], [3.041, 0.302, 23.856], [10.053, 8.243, 21.484], [4.79, 8.315, 25.624], [1.386, 0.373, 20.153], [8.288, 3.066, 25.612], [6.623, 2.797, 21.552], [10.066, 1.412, 19.857], [10.042, 1.773, 25.241], [3.041, 8.276, 23.669], [4.788, 3.07, 25.61], [1.293, 9.687, 24.152], [9.399, 1.372, 16.911], [6.242, 6.372, 18.871], [10.701, 9.123, 19.753], [10.329, 2.584, 18.288], [8.176, 1.614, 21.729], [8.294, 4.44, 24.142], [1.291, 5.874, 25.67], [8.33, 9.191, 22.046], [4.792, 0.631, 25.669], [6.539, 3.029, 23.655], [6.539, 8.277, 23.669], [1.182, 4.183, 21.986], [3.285, 1.575, 20.059], [1.292, 0.63, 25.671], [1.294, 3.068, 25.61], [6.603, 4.071, 19.952], [3.042, 7.021, 25.248], [4.854, 4.149, 21.948], [8.297, 5.873, 25.673], [10.041, 0.296, 23.861], [6.544, 0.302, 23.859], [1.581, 7.008, 21.256], [3.803, -0.197, 17.324], [8.275, 7.92, 19.777], [1.228, 9.522, 22.002], [10.043, 5.552, 23.855], [10.04, 8.273, 23.668], [4.792, 5.875, 25.668], [8.049, 5.601, 20.051], [8.29, 9.687, 24.154], [6.542, 1.778, 25.24], [1.93, 4.479, 15.843], [3.016, 2.989, 21.568], [9.808, 6.319, 20.907], [8.104, 10.223, 12.642], [3.042, 1.778, 25.238], [4.882, 9.522, 22.022], [3.04, 5.554, 23.854], [3.619, 2.536, 17.318], [9.777, 3.96, 19.839], [10.018, 7.928, 18.272], [8.292, 0.628, 25.674], [10.043, 7.02, 25.248], [1.292, 8.315, 25.624], [6.544, 7.023, 25.25], [6.814, 6.369, 21.404], [8.287, 8.314, 25.626], [1.368, 4.021, 18.404], [2.569, 6.98, 16.247], [5.827, 9.427, 19.781], [3.834, 6.202, 13.611], [10.154, 10.262, 16.299], [3.023, 4.581, 20.305], [1.306, 1.733, 21.636], [8.772, 9.193, 17.273], [10.147, 6.978, 16.148], [2.884, 1.13, 16.744], [9.574, 3.982, 16.679], [5.975, 1.447, 19.813], [10.59, 2.962, 14.726], [3.567, 1.326, 14.945], [3.855, 5.286, 17.974], [4.821, 1.537, 22.011], [5.169, 7.986, 15.68], [1.203, 6.531, 18.47], [9.766, 9.709, 14.756], [3.651, 7.544, 14.953], [2.178, 2.087, 12.779], [4.756, 0.411, 20.517], [8.283, 4.163, 21.968], [8.936, 6.076, 18.152], [1.439, 1.242, 18.196], [7.343, 6.323, 16.085], [6.531, 8.246, 17.763], [2.232, 5.316, 17.359], [8.954, 5.719, 16.249], [3.147, 9.675, 20.102]]}, "run_times": ["melt and quench of 2 cells with the learned potential PET-MAD, 64 runs (173 atoms): 2,351 to 5,609 s each on 4 vCPUs (AMD EPYC, Intel Xeon).", "r²SCAN relaxation, 127 runs (173 atoms): 161 to 933 s each on 16 vCPUs (AMD EPYC, Intel Xeon).", "HSE06 single point, 4 runs (173 atoms): 524 to 1,061 s each on 16 vCPUs (AMD EPYC, Intel Xeon)."]}